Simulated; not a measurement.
{"series": "Capture at the levels of Zr_Si–v_Si in α-quartz SiO₂", "what_changes": "the charge", "about": "These values are gathered from the members' own records, and the series may have further members that aren't given here. A pair of members is compared in the methods that have both. The methods disagree on it if two put it in opposite orders, each by more than any stated margin, and it's otherwise too close to tell if one is within that margin. Signs are counted likewise. A percentage is null where the mean size is within the margin. Agreement between methods doesn't show that they're right.", "quantities": [{"quantity": "the level above the valence band, in eV", "methods_and_checks": ["DFT, in supercells of 120 to 224 sites, with the screened hybrid HSE06, r²SCAN with 1/ε∞ of exact exchange (DD-r²SCAN), the middle-range hybrid HISS and plain r²SCAN. Each has its own band edges and its own curves, along the line between the two charges' minima. A small v is a vacancy. HSE06's levels passed their lab check, missing 55 measured ones, mostly in Si, Ge and GaN, by 0.13 eV on average (10% of the gap), while HISS's and r²SCAN's failed it. HSE06's differences within a host missed by 0.14 eV, nearly their own mean size, its only three in oxides were about 0.4 eV too shallow, and no gate oxide or silicon nitride was checked."], "members": [{"member": "(+1/0)", "note": "Its own record has further notes.", "HSE06": 1.08, "DD-r²SCAN": 2.84, "HISS": 1.69, "r²SCAN": 0.32}, {"member": "(0/-1)", "note": "Its own record has further notes.", "HSE06": 2.56, "DD-r²SCAN": 3.88, "HISS": 3.05, "r²SCAN": 1.64}], "agreement": {"margin": 0.03, "all methods": {"on_each_member's_sign": {"agree": 2, "disagree": 0}, "on_each_pair's_order": {"disagree": 0}}, "DD-r²SCAN against HSE06": {"on_each_member's_sign": {"agree": 2, "disagree": 0}, "on_each_pair's_order": {"disagree": 0}, "mean_difference": 1.54, "mean_absolute_difference_as_percent_of_the_mean_size": 84.6, "mean_absolute_difference_in_changes_between_members_as_percent_of_their_mean_size": 29.7}, "HISS against HSE06": {"on_each_member's_sign": {"agree": 2, "disagree": 0}, "on_each_pair's_order": {"disagree": 0}, "mean_difference": 0.55, "mean_absolute_difference_as_percent_of_the_mean_size": 30.2, "mean_absolute_difference_in_changes_between_members_as_percent_of_their_mean_size": 8.1}, "r²SCAN against HSE06": {"on_each_member's_sign": {"agree": 2, "disagree": 0}, "on_each_pair's_order": {"disagree": 0}, "mean_difference": -0.84, "mean_absolute_difference_as_percent_of_the_mean_size": 46.2, "mean_absolute_difference_in_changes_between_members_as_percent_of_their_mean_size": 10.8}}}, {"quantity": "the mean of the two charges' relaxation energies, in eV", "methods_and_checks": ["DFT, in supercells of 120 to 224 sites, with the screened hybrid HSE06, r²SCAN with 1/ε∞ of exact exchange (DD-r²SCAN), the middle-range hybrid HISS and plain r²SCAN. Each has its own band edges and its own curves, along the line between the two charges' minima. A small v is a vacancy. These missed their lab check: 20 in HSE06, mostly in GaN, were too large by 0.17 eV on average (53% of their mean), as an offset and not a factor, though changes within a host were good to 28%."], "members": [{"member": "(+1/0)", "note": "Its own record has further notes. HSE06's and r²SCAN's rest on an extended curve.", "HSE06": 1.72, "DD-r²SCAN": 2.03, "HISS": 1.93, "r²SCAN": 1.4}, {"member": "(0/-1)", "note": "Its own record has further notes.", "HSE06": 3.76, "DD-r²SCAN": 4.6, "HISS": 4.41, "r²SCAN": 2.96}], "agreement": {"margin": 0.03, "all methods": {"on_each_member's_sign": {"agree": 2, "disagree": 0}, "on_each_pair's_order": {"disagree": 0}}, "DD-r²SCAN against HSE06": {"on_each_member's_sign": {"agree": 2, "disagree": 0}, "on_each_pair's_order": {"disagree": 0}, "mean_difference": 0.575, "mean_absolute_difference_as_percent_of_the_mean_size": 21.0, "mean_absolute_difference_in_changes_between_members_as_percent_of_their_mean_size": 26.0}, "HISS against HSE06": {"on_each_member's_sign": {"agree": 2, "disagree": 0}, "on_each_pair's_order": {"disagree": 0}, "mean_difference": 0.43, "mean_absolute_difference_as_percent_of_the_mean_size": 15.7, "mean_absolute_difference_in_changes_between_members_as_percent_of_their_mean_size": 21.6}, "r²SCAN against HSE06": {"on_each_member's_sign": {"agree": 2, "disagree": 0}, "on_each_pair's_order": {"disagree": 0}, "mean_difference": -0.56, "mean_absolute_difference_as_percent_of_the_mean_size": 20.4, "mean_absolute_difference_in_changes_between_members_as_percent_of_their_mean_size": 23.5}}}, {"quantity": "the classical barrier to capturing a hole, in eV, where the level is in the gap and the curves give one under 2.5", "methods_and_checks": ["DFT, in supercells of 120 to 224 sites, with the screened hybrid HSE06, r²SCAN with 1/ε∞ of exact exchange (DD-r²SCAN), the middle-range hybrid HISS and plain r²SCAN. Each has its own band edges and its own curves, along the line between the two charges' minima. A small v is a vacancy. These missed their lab check: half of 16 in HSE06 were 0.12 to 2.3 eV where the measured activation energy is under 0.09, so a high one doesn't show that the real capture is slow."], "members": [{"member": "(+1/0)", "note": "Its own record has further notes. HSE06's, DD-r²SCAN's, HISS's and r²SCAN's rest on an extended curve.", "HSE06": 0.04, "HISS": 0.0}, {"member": "(0/-1)", "note": "Its own record has further notes.", "HSE06": 0.0, "HISS": 0.0, "r²SCAN": 0.0}]}]}